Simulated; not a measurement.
{"material": "amorphous Ta₂O₅", "defect": "Se in place of O", "method": "These results are calculated by density functional theory, in the hybrid HSE06 unless a key names another functional. The film is modelled by 6 periodic cells, with no surface, which were chosen from 8 for a low energy and a wide gap. First the learned potential PET-MAD-S 1.6 quenched them from the melt at about 70 K/ps, with springs to keep hot anions from pairing. r²SCAN then aged each by keeping whichever of over 100 local disturbances lowered it, and r²SCAN+rVV10 relaxed it to zero stress. Plain r²SCAN then relaxed its atoms once more. Each site is a random O atom of a cell. The film only relaxes about the defect, and isn't melted or annealed with it, so an impurity that was there during growth may be bonded otherwise. Our plane-wave PAW DFT code relaxed each charge at fixed volume and spin, first in r²SCAN (500 eV) from distorted starts and from the neighbouring charges' structures, and then in HSE06 (450 eV) from the best of those, at Γ. Spin–orbit coupling and zero-point motion are left out. Charged cells have Kumagai and Oba's correction, and vertical levels that of Gake et al., both in our own code, with the film's dielectric constants from perturbation theory in r²SCAN, at Γ in one to three of its cells.", "known_error": "In our tests, mostly on vacancies, H and main-group guests in oxides and nitrides, a site's thermodynamic level in HSE06 moved by 0.05 eV in VASP at the same structures (root mean square), by 0.2 in a cell four times as large, and by 0.2 with 60% more starts, which moved a mean of six sites by 0.1. Most hardly moved, and a few by 1 eV or more. Those starts moved HSE06's vertical levels by 0.4 eV, and formation energies in both HSE06 and r²SCAN by 0.2, apart from two sites in Si₃N₄. Where we compared them, HSE06's gaps of such cells lay from about 1.5 eV under measured ones (SiO₂ and AlN) to about 1 over (Nb₂O₅), so whether a level near an edge is in a real film's gap isn't settled.", "check_against_measurements": "In HSE06, eleven vertical levels in amorphous oxides were 0.9 eV from measured absorption, photoemission and detrapping energies (root mean square), which misses our bar of 0.6, though an absorption also has the attraction that these leave out. The error in a change was 1.2 eV, against 2.1 for predicting none. HSE06's thermodynamic levels in two silicate glasses failed against redox potentials in melts: under 80% of pairs were in order, and changes were worse than predicting none. A melt compensates each charge and these cells don't, and the errors follow the defect's charge, by about 1 eV for each unit.", "definitions": "A level is the Fermi level at which two relaxed charges are equal in energy, whatever barrier lies between them. A vertical level keeps the atoms of its first charge, and has no attraction between electron and hole. Each method's edges are its own highest filled and lowest empty levels of the same cell with nothing added. They can be tail states, and they and the film's own traps can lie on the miscoordinated atoms that a fast quench leaves. U is the level at which a charge gains an electron less that at which it loses one. It is given only at sites where every carrier is on or beside the defect, so its mean needn't be the difference of the mean levels. A carrier counts as spread if under about half of it lies in a sphere of 15 atoms' volume. So small a cell can't hold a shallow, hydrogen-like state. A state with no unpaired electron is spin-restricted. Each method has its own state of each charge, which is the lowest that it found, except that one with a spread carrier has to be 0.7 eV lower to count, and one with a carrier trapped elsewhere 0.5 eV. Charges that weren't tried can be lower, as the film itself can trap further carriers. A bond is any contact within 0.45 Å of the covalent radii's sum that no third atom bridges at over 80°. Formation energies have the Fermi level at the method's own valence edge, and exchange atoms with trigonal Se and O₂ molecules. They leave out what the glass itself gained, where undoing the defect shows a gain. An atom's spin or share is that in its Voronoi cell.", "charges_tried": ["+2", "+1", "0", "−1"], "site": "6 of 6", "place_angstrom": [5.91, 9.42, 0.52], "bonds_of_the_O_that_was_there_in_r2scan": "Ta at 1.84, Ta at 1.96 Å", "the_host_cells_atoms_by_number_of_bonds_in_r2scan": {"O": {"2": 54, "3": 21}, "Ta": {"4": 1, "5": 9, "6": 18, "7": 2}}, "structure_before_relaxing_made_from_the_r2scan_host": {"lattice_angstrom": [[11.771, -0.259, -0.158], [-0.258, 11.714, 0.072], [-0.147, 0.063, 10.835]], "positions_angstrom": {"O1": [6.88, 5.65, 2.78], "O2": [3.8, 0.93, 8.19], "O3": [10.75, 1.14, 3.87], "O4": [6.19, 8.53, 7.12], "O5": [8.62, 11.17, 3.33], "O6": [0.07, 5.25, 7.31], "O7": [11.25, 5.93, 4.68], "O8": [5.7, 2.17, 9.89], "O9": [7.59, 6.25, 7.73], "O10": [4.79, 5.9, 7.98], "O11": [0.36, 3.97, 9.86], "O12": [8.88, 4.71, 0.42], "O13": [8.34, 9.63, 6.53], "O14": [4.68, 4.22, 3.54], "O15": [10.03, 8.7, 3.91], "O16": [6.92, 3.32, 1.42], "O17": [3.72, 3.0, 0.75], "O18": [0.02, 7.33, 10.18], "O19": [7.99, 8.76, 2.0], "O20": [2.47, 4.02, 6.28], "O21": [2.38, 10.32, 9.46], "O22": [5.54, 10.63, 3.24], "O23": [1.29, 1.76, 7.26], "O24": [2.24, 11.01, 6.67], "O25": [1.93, 5.25, 3.95], "O26": [4.18, 1.75, 5.39], "O27": [5.2, 10.63, 8.81], "O28": [0.22, 9.36, 5.98], "O29": [8.71, 3.28, 3.51], "O30": [2.63, 3.12, 8.89], "O31": [11.24, 0.87, 9.79], "O32": [4.19, 6.58, 5.5], "O33": [7.0, 7.18, 4.82], "O34": [10.67, 11.43, 1.7], "O35": [6.95, 1.12, 4.34], "O36": [3.32, 9.97, 1.47], "O37": [2.08, 2.46, 3.25], "O38": [4.24, 0.28, 0.14], "O39": [1.94, 1.11, 10.06], "O40": [7.75, 3.27, 7.35], "O41": [1.88, 0.48, 1.67], "O42": [-0.07, 3.37, 5.35], "O43": [5.27, 11.01, 6.23], "O44": [9.28, 1.61, 5.73], "O45": [8.77, 1.92, 9.84], "O46": [9.37, 9.86, 0.3], "O47": [9.12, 7.62, 10.1], "O48": [10.74, 8.2, 1.55], "O49": [4.25, 6.86, 3.08], "O50": [7.81, 0.35, 7.66], "O51": [9.7, 5.87, 2.59], "O52": [6.9, 6.97, 10.6], "O53": [10.74, 9.3, 8.57], "O54": [1.86, 6.74, 6.01], "O55": [1.03, 7.52, 3.08], "O56": [8.87, 1.57, 1.63], "O57": [0.51, 10.06, 0.28], "O58": [6.21, 4.84, 5.71], "O59": [0.43, 10.75, 3.52], "O60": [9.99, 5.4, 8.98], "O61": [2.64, 8.86, 4.65], "O62": [4.86, 3.24, 7.58], "O63": [4.79, 1.31, 2.74], "O64": [1.16, 0.84, 4.98], "O65": [9.68, 7.58, 6.49], "O66": [11.65, 2.16, 1.5], "O67": [6.76, 0.35, 0.83], "O68": [10.55, 11.29, 6.5], "O69": [6.91, 4.48, 9.39], "O70": [3.49, 8.67, 7.61], "O71": [2.02, 6.32, 8.67], "O72": [3.15, 11.3, 4.21], "O73": [10.78, 2.15, 7.67], "O74": [7.52, 9.66, 9.23], "Ta75": [7.51, 8.73, 10.9], "Ta76": [8.28, 4.61, 2.24], "Ta77": [7.33, 2.0, 0.21], "Ta78": [5.55, 5.86, 4.2], "Ta79": [9.51, 9.79, 2.37], "Ta80": [8.82, 1.89, 7.7], "Ta81": [6.67, 10.31, 7.66], "Ta82": [0.74, 2.27, 9.05], "Ta83": [7.74, 7.66, 6.42], "Ta84": [3.79, 2.84, 2.63], "Ta85": [1.61, 10.39, 4.97], "Ta86": [8.26, 5.8, 9.72], "Ta87": [5.14, 0.19, 4.53], "Ta88": [2.67, 7.04, 4.08], "Ta89": [10.46, 1.18, 0.57], "Ta90": [0.7, 1.01, 3.05], "Ta91": [11.39, 1.3, 5.82], "Ta92": [3.27, 2.45, 6.86], "Ta93": [0.82, 4.99, 5.5], "Ta94": [3.26, 6.86, 7.36], "Ta95": [0.15, 5.69, 9.08], "Ta96": [8.71, 1.35, 3.82], "Ta97": [3.45, 10.6, 8.03], "Ta98": [10.39, 9.36, 6.75], "Ta99": [3.81, 2.0, 9.96], "Ta100": [5.1, 10.8, 1.44], "Ta101": [10.8, 8.6, 10.43], "Ta102": [10.94, 7.14, 3.25], "Ta103": [6.14, 4.61, 7.6], "Ta104": [2.13, 10.98, 0.42], "Se105": [5.91, 9.42, 0.52]}}, "gap_in_hse06_ev": 4.88, "gap_in_r2scan_ev": 3.79, "levels": [{"charges": "+2/+1", "above_valence_edge_in_hse06_ev": 2.76, "below_conduction_edge_in_hse06_ev": 2.12, "above_valence_edge_in_r2scan_ev": 1.91}, {"charges": "+1/0", "above_valence_edge_in_hse06_ev": 2.22, "below_conduction_edge_in_hse06_ev": 2.65, "above_valence_edge_in_r2scan_ev": 1.43}, {"charges": "0/−1", "above_valence_edge_in_hse06_ev": 4.81, "below_conduction_edge_in_hse06_ev": 0.07, "above_valence_edge_in_r2scan_ev": 3.89, "notes_on_hse06": ["Here the spin changes on the atoms beside the Se, and hardly on the Se itself."]}, {"charges": "+2/0", "above_valence_edge_in_hse06_ev": 2.49, "below_conduction_edge_in_hse06_ev": 2.39, "above_valence_edge_in_r2scan_ev": 1.67}], "vertical_levels": [{"from_charge": "+2", "to_charge": "+1", "above_valence_edge_in_hse06_ev": 4.56, "below_conduction_edge_in_hse06_ev": 0.32}, {"from_charge": "+1", "to_charge": "0", "above_valence_edge_in_hse06_ev": 3.42, "below_conduction_edge_in_hse06_ev": 1.46}, {"from_charge": "0", "to_charge": "+1", "above_valence_edge_in_hse06_ev": 1.04, "below_conduction_edge_in_hse06_ev": 3.84}, {"from_charge": "−1", "to_charge": "0", "above_valence_edge_in_hse06_ev": 3.79, "below_conduction_edge_in_hse06_ev": 1.09}], "u_by_charge_in_hse06_ev": {"+1": -0.53, "0": 2.58}, "states_in_hse06": [{"charge": "+2", "unpaired_electrons": 0, "carriers": "on or beside the defect", "lowest_of_the_charges_tried_at_fermi_levels": "below 2.49 eV", "formation_energy_in_r2scan_ev": 0.38, "correction_included_in_hse06_ev": 0.56, "bonds_of_the_added_Se": "O at 1.84, Ta at 2.73, Ta at 2.84 Å", "new_bonds_between_anions": ["O27–Se105 at 1.84 Å"], "unpaired_electrons_tried_in_either_method": [0, 2], "starts": {"HSE06": 2, "r²SCAN": 22}, "largest_force_ev_per_angstrom": 0.033, "relaxed_positions_of_atoms_that_moved_over_0.15_angstrom": {"O1": [6.99, 5.54, 2.88], "O4": [6.29, 8.56, 7.33], "O5": [8.84, 10.98, 3.76], "O6": [-0.12, 5.38, 7.09], "O7": [11.31, 5.77, 4.19], "O9": [7.75, 6.31, 7.57], "O10": [4.88, 5.99, 7.9], "O11": [0.49, 4.02, 9.7], "O12": [9.04, 3.31, 0.69], "O13": [8.3, 9.76, 6.68], "O15": [10.29, 8.38, 3.05], "O16": [6.7, 3.21, 1.53], "O18": [0.19, 7.54, 9.23], "O19": [7.99, 9.45, 1.8], "O22": [5.49, 10.55, 3.45], "O24": [2.06, 10.83, 6.72], "O27": [5.18, 10.27, 9.12], "O29": [8.57, 3.16, 3.7], "O31": [11.16, 1.31, 10.11], "O33": [6.88, 7.34, 4.78], "O34": [10.57, 11.76, 1.67], "O35": [6.91, 0.91, 4.52], "O36": [3.28, 10.12, 1.64], "O41": [1.68, 0.42, 1.68], "O43": [5.07, 10.93, 6.56], "O45": [8.57, 1.68, 9.76], "O46": [9.87, 9.57, 0.39], "O47": [9.13, 7.98, 9.38], "O48": [10.99, 7.1, 0.63], "O50": [7.56, 0.47, 7.5], "O51": [9.72, 5.42, 2.19], "O52": [7.63, 6.98, 10.99], "O53": [10.94, 9.65, 8.5], "O54": [1.83, 6.76, 5.86], "O55": [1.18, 7.24, 2.63], "O56": [8.68, 1.23, 1.9], "O57": [0.7, 9.73, 0.39], "O59": [0.04, 10.8, 3.52], "O60": [10.06, 5.32, 9.28], "O61": [2.3, 8.87, 4.34], "O63": [4.77, 1.09, 2.76], "O65": [9.62, 7.79, 6.19], "O66": [11.61, 2.46, 1.82], "O68": [10.56, 11.29, 6.32], "O69": [7.02, 4.81, 9.4], "O71": [2.14, 6.02, 8.44], "O72": [3.12, 11.22, 4.4], "O73": [10.76, 2.0, 7.73], "O74": [7.66, 10.13, 9.42], "Ta75": [7.91, 8.86, 10.86], "Ta76": [8.24, 4.28, 2.3], "Ta79": [9.76, 10.1, 2.41], "Ta81": [6.74, 10.36, 7.8], "Ta83": [7.72, 7.79, 6.32], "Ta85": [1.39, 10.4, 4.9], "Ta86": [8.41, 6.09, 9.41], "Ta87": [5.06, 0.11, 4.78], "Ta88": [2.67, 7.03, 3.91], "Ta89": [10.31, 1.75, 0.77], "Ta90": [0.62, 1.15, 3.04], "Ta93": [0.81, 5.08, 5.32], "Ta94": [3.33, 6.84, 7.19], "Ta95": [0.28, 5.71, 8.8], "Ta96": [8.65, 1.19, 3.97], "Ta100": [4.96, 11.07, 1.76], "Ta101": [11.04, 8.52, 10.14], "Ta102": [11.08, 6.76, 2.52], "Se105": [5.36, 9.1, -0.25]}}, {"charge": "+1", "unpaired_electrons": 1, "carriers": "on or beside the defect", "formation_energy_in_r2scan_ev": 2.28, "correction_included_in_hse06_ev": 0.23, "bonds_of_the_added_Se": "Ta at 2.65, Ta at 2.68 Å", "atoms_with_most_spin": [{"atom": "Se105", "spin": 0.82}], "unpaired_electrons_tried_in_either_method": [1], "starts": {"HSE06": 1, "r²SCAN": 23}, "largest_force_ev_per_angstrom": 0.038, "relaxed_positions_of_atoms_that_moved_over_0.15_angstrom": {"O1": [7.0, 5.56, 2.89], "O3": [10.7, 1.26, 3.94], "O4": [6.28, 8.53, 7.37], "O5": [8.87, 11.0, 3.77], "O6": [-0.1, 5.41, 7.12], "O7": [11.35, 5.79, 4.23], "O9": [7.76, 6.29, 7.6], "O11": [0.5, 4.04, 9.74], "O12": [9.04, 3.34, 0.69], "O13": [8.3, 9.72, 6.7], "O15": [10.39, 8.38, 3.1], "O16": [6.7, 3.23, 1.52], "O18": [0.21, 7.54, 9.28], "O19": [8.09, 9.32, 1.94], "O22": [5.47, 10.56, 3.42], "O24": [2.11, 10.84, 6.66], "O25": [2.08, 5.21, 3.92], "O27": [5.08, 10.46, 8.97], "O28": [0.09, 9.4, 5.88], "O29": [8.56, 3.17, 3.69], "O31": [11.16, 1.32, 10.11], "O33": [6.89, 7.33, 4.8], "O34": [10.55, 11.78, 1.67], "O35": [6.89, 0.93, 4.49], "O36": [3.22, 10.15, 1.64], "O41": [1.65, 0.46, 1.65], "O43": [5.07, 10.92, 6.43], "O45": [8.58, 1.68, 9.79], "O46": [9.86, 9.57, 0.43], "O47": [9.13, 7.93, 9.44], "O48": [10.99, 7.11, 0.67], "O50": [7.61, 0.38, 7.58], "O51": [9.75, 5.42, 2.25], "O52": [7.74, 6.84, 11.09], "O53": [10.91, 9.62, 8.51], "O55": [1.23, 7.23, 2.63], "O56": [8.66, 1.25, 1.9], "O57": [0.66, 9.75, 0.42], "O59": [0.03, 10.83, 3.5], "O60": [10.09, 5.28, 9.29], "O61": [2.31, 8.86, 4.37], "O63": [4.77, 1.13, 2.73], "O65": [9.64, 7.74, 6.25], "O66": [11.59, 2.48, 1.82], "O67": [6.65, 0.22, 0.81], "O69": [7.04, 4.77, 9.41], "O71": [2.17, 6.03, 8.47], "O73": [10.75, 2.02, 7.74], "O74": [7.54, 9.96, 9.55], "Ta75": [7.92, 8.75, 10.99], "Ta76": [8.25, 4.3, 2.3], "Ta79": [9.83, 10.1, 2.45], "Ta81": [6.63, 10.31, 7.93], "Ta85": [1.41, 10.42, 4.9], "Ta86": [8.44, 6.05, 9.44], "Ta87": [5.04, 0.12, 4.74], "Ta89": [10.3, 1.76, 0.76], "Ta90": [0.61, 1.18, 3.04], "Ta93": [0.83, 5.07, 5.36], "Ta94": [3.35, 6.84, 7.22], "Ta95": [0.31, 5.72, 8.84], "Ta96": [8.64, 1.2, 3.96], "Ta100": [4.95, 11.01, 1.72], "Ta101": [11.02, 8.53, 10.16], "Ta102": [11.13, 6.76, 2.55], "Se105": [5.43, 8.74, 0.38]}}, {"charge": "0", "unpaired_electrons": 0, "lowest_of_the_charges_tried_at_fermi_levels": "above 2.49 eV and below 4.81 eV", "formation_energy_in_r2scan_ev": 3.71, "bonds_of_the_added_Se": "Ta at 2.48, Ta at 2.51 Å", "unpaired_electrons_tried_in_either_method": [0], "starts": {"HSE06": 1, "r²SCAN": 16}, "largest_force_ev_per_angstrom": 0.027, "relaxed_positions_of_atoms_that_moved_over_0.15_angstrom": {"O1": [7.07, 5.6, 2.97], "O4": [6.38, 8.52, 7.59], "O5": [8.87, 10.98, 3.73], "O6": [-0.06, 5.36, 7.13], "O7": [11.44, 5.8, 4.26], "O9": [7.78, 6.23, 7.66], "O11": [0.51, 4.01, 9.75], "O12": [9.08, 3.34, 0.68], "O13": [8.33, 9.71, 6.77], "O15": [10.48, 8.32, 3.13], "O16": [6.73, 3.3, 1.47], "O18": [0.09, 7.52, 9.22], "O19": [8.16, 9.09, 2.12], "O22": [5.37, 10.6, 3.21], "O24": [2.1, 10.85, 6.63], "O25": [2.15, 5.2, 3.94], "O28": [0.09, 9.38, 5.88], "O29": [8.53, 3.14, 3.63], "O31": [11.15, 1.28, 10.06], "O33": [6.89, 7.4, 4.91], "O34": [10.54, 11.75, 1.64], "O35": [6.9, 0.85, 4.46], "O41": [1.65, 0.37, 1.65], "O43": [4.83, 10.92, 6.24], "O45": [8.57, 1.69, 9.79], "O46": [9.85, 9.48, 0.53], "O47": [9.04, 7.85, 9.53], "O48": [11.07, 7.04, 0.67], "O50": [7.67, 0.33, 7.61], "O51": [9.85, 5.35, 2.3], "O52": [7.89, 6.6, 11.26], "O53": [10.84, 9.6, 8.55], "O55": [1.31, 7.21, 2.64], "O56": [8.64, 1.23, 1.86], "O57": [0.65, 9.71, 0.33], "O59": [-0.01, 10.8, 3.5], "O60": [10.1, 5.19, 9.29], "O61": [2.34, 8.87, 4.41], "O63": [4.77, 1.43, 2.88], "O65": [9.65, 7.72, 6.3], "O66": [11.6, 2.44, 1.75], "O67": [6.63, 0.21, 0.78], "O69": [7.03, 4.7, 9.44], "O71": [2.17, 6.07, 8.54], "O72": [2.98, 11.31, 4.14], "O74": [7.66, 9.98, 9.81], "Ta75": [7.88, 8.55, 11.21], "Ta76": [8.28, 4.33, 2.27], "Ta77": [7.3, 1.94, 0.35], "Ta79": [9.91, 10.06, 2.49], "Ta81": [6.85, 10.26, 8.21], "Ta85": [1.42, 10.43, 4.9], "Ta86": [8.46, 5.94, 9.51], "Ta87": [4.96, 0.14, 4.57], "Ta89": [10.28, 1.72, 0.72], "Ta90": [0.62, 1.17, 2.99], "Ta95": [0.32, 5.7, 8.84], "Ta96": [8.62, 1.17, 3.93], "Ta100": [5.04, 10.66, 1.42], "Ta101": [10.95, 8.48, 10.19], "Ta102": [11.21, 6.71, 2.58], "Se105": [5.52, 8.43, 0.44]}}, {"charge": "−1", "unpaired_electrons": 1, "carriers": "on or beside the defect", "lowest_of_the_charges_tried_at_fermi_levels": "above 4.81 eV", "formation_energy_in_r2scan_ev": 7.61, "correction_included_in_hse06_ev": -0.1, "bonds_of_the_added_Se": "Ta at 2.46, Ta at 2.55 Å", "atoms_with_most_spin": [{"atom": "Ta100", "spin": 0.55, "from_the_added_atom_angstrom": 2.5, "bonds": "O at 1.84, O at 2.00, O at 2.04, O at 2.07, Se at 2.55 Å"}], "other_minima": [{"uncorrected_energy_over_this_in_hse06_ev": -0.39, "unpaired_electrons": 1, "carriers": "some trapped elsewhere in the film"}], "unpaired_electrons_tried_in_either_method": [1], "starts": {"HSE06": 2, "r²SCAN": 17}, "largest_force_ev_per_angstrom": 0.031, "relaxed_positions_of_atoms_that_moved_over_0.15_angstrom": {"O1": [6.99, 5.73, 3.02], "O3": [10.7, 1.3, 3.84], "O4": [6.42, 8.47, 7.75], "O5": [8.76, 11.18, 3.48], "O6": [-0.04, 5.31, 7.17], "O7": [11.46, 5.83, 4.39], "O9": [7.77, 6.11, 7.84], "O11": [0.44, 3.89, 9.75], "O12": [8.83, 4.06, 0.38], "O13": [8.33, 9.64, 6.85], "O15": [10.43, 8.34, 3.32], "O16": [6.66, 3.32, 1.52], "O18": [0.06, 7.45, 9.34], "O19": [8.15, 8.94, 2.26], "O24": [2.12, 10.87, 6.62], "O25": [2.15, 5.21, 3.97], "O29": [8.43, 3.25, 3.53], "O33": [6.9, 7.33, 5.11], "O34": [10.54, 11.67, 1.55], "O35": [6.9, 0.95, 4.41], "O41": [1.68, 0.29, 1.67], "O43": [4.84, 10.93, 6.2], "O46": [9.8, 9.44, 0.63], "O47": [8.96, 7.64, 9.79], "O48": [11.05, 7.0, 0.83], "O49": [4.35, 6.96, 3.17], "O51": [9.82, 5.4, 2.51], "O52": [7.79, 6.48, 11.53], "O53": [10.73, 9.5, 8.62], "O55": [1.28, 7.25, 2.74], "O57": [0.63, 9.67, 0.3], "O59": [-0.08, 10.8, 3.51], "O60": [10.1, 5.17, 9.21], "O61": [2.33, 8.89, 4.48], "O63": [4.74, 1.45, 2.88], "O66": [11.63, 2.36, 1.52], "O69": [6.85, 4.61, 9.51], "O71": [2.14, 6.06, 8.61], "O72": [2.99, 11.29, 4.14], "O74": [7.7, 9.92, 9.91], "Ta75": [7.75, 8.46, 11.34], "Ta79": [9.84, 10.01, 2.52], "Ta81": [6.93, 10.22, 8.3], "Ta83": [7.78, 7.65, 6.67], "Ta85": [1.41, 10.45, 4.91], "Ta86": [8.43, 5.64, 9.86], "Ta87": [4.99, 0.13, 4.51], "Ta89": [10.36, 1.49, 0.53], "Ta90": [0.62, 1.16, 2.92], "Ta95": [0.26, 5.63, 8.9], "Ta97": [3.52, 10.62, 7.86], "Ta100": [5.17, 10.67, 1.36], "Ta101": [10.87, 8.38, 10.29], "Ta102": [11.18, 6.75, 2.75], "Ta104": [2.12, 10.84, 0.35], "Se105": [5.45, 8.32, 0.41]}}]}